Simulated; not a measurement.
{"formula": "BaCaBiBr", "space_group": "R-3m", "property": "band gap", "method": {"name": "HSE06, without phonons or spin–orbit coupling, but for the values that name the coupling", "program": "dft", "known_error": "In our tests on 56 compounds of Tl, Pb or Bi, HSE06 without spin–orbit coupling missed the measured gap by 0.5 eV on average, and was usually too wide."}, "notes": ["The change that spin–orbit coupling makes to the gap is from HSE06 made self-consistent with it.", "In our tests on 16 gaps under 4 eV, HSE06 with the coupling was 0.2 eV narrower than measured on average, and it can be 1 eV narrower in an ionic crystal.", "Coordinates of k are in the reciprocal axes of the conventional cell."], "values": {"band_gap_eV": 2.46, "gap_type": "indirect", "valence_top_at": "Γ", "conduction_bottom_at": "zone-boundary point k = (0, 0.5, 1)", "least_direct_gap_eV": 2.54, "least_direct_gap_at": "Γ", "band_gap_with_spin_orbit_eV": 1.98, "least_direct_gap_with_spin_orbit_eV": 2.07}, "structure": {"cell": {"a": 5.276, "c": 38.902}, "sites": [["Ba", "6c", 0, 0, 0.1084], ["Ca", "6c", 0, 0, 0.3035], ["Bi", "6c", 0, 0, 0.3874], ["Br", "6c", 0, 0, 0.1954]], "relaxed_in": "r²SCAN+rVV10", "starting_structure": "a calculated one from the Alexandria database"}, "ground_state": {"method": "r²SCAN+rVV10", "program": "dft", "energy_above_hull_meV_per_atom": 24, "band_gap_eV": 2.17, "band_gap_with_spin_orbit_eV": 1.73, "magnetic_order": "none"}, "run_times": {"this_property": ["HSE06 single point with band energies (8 atoms, 49 k-points, bands at 3 k-points): 29 s on 16 vCPUs (Intel Xeon).", "HSE06 single point (8 atoms, 16 k-points): 5 s on 16 vCPUs (Intel Xeon).", "HSE06+SOC single point (8 atoms, 16 k-points): 22 s on 16 vCPUs (Intel Xeon).", "Together these used 15 vCPU-minutes."]}}